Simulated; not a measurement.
{"formula": "BaYAuTe2Se", "space_group": "Cmcm", "property": "large polarons", "method": {"name": "r²SCAN+rVV10, by Fröhlich's model and Feynman's solution of it, from the band masses, the Born charges and the vibrations at Γ, with the response to a field in r²SCAN", "program": "dft", "known_error": "In our tests on six simple semiconductors and halides, the electrons' coupling lay within 20% of the value that follows from measurements in five (listed by Devreese, arXiv:cond-mat/0004497) and was half of it in CuCl (whose measured phonon we took from memory), and holes, edges of d or f bands and compounds of Pb, Bi or Po weren't tested."}, "notes": ["Spin–orbit coupling is left out. Where an edge is made of the levels of Au or Te or Se, other than s levels, it can change that carrier's mass severalfold, and the other values change with the mass.", "Masses are in electron masses, at the polar phonons' energy from each band edge, and α is the Fröhlich coupling. The model leaves out short-range forces, which can trap a carrier whatever its α.", "Here k is in the reciprocal vectors of the cell that is given.", "The remaining notes are on the crystal's structure and ground state.", "Without spin–orbit coupling, a narrow gap in r²SCAN+rVV10 of a compound of Sb, Te, Hg or Tl can be too wide as well as too narrow.", "With spin–orbit coupling a gap in r²SCAN+rVV10 is usually too narrow, so it needn't be nearer the real one than the gap without."], "caution": "Some of these results are doubtful; see the notes after them.", "structure": {"cell": {"a": 4.404, "b": 14.758, "c": 10.931}, "sites": [["Ba", "4c", 0, 0.2613, 0.25], ["Y", "4a", 0, 0, 0], ["Au", "4c", 0, 0.5304, 0.25], ["Te", "8f", 0, 0.3569, 0.5513], ["Se", "4c", 0, 0.9268, 0.25]], "relaxed_in": "r²SCAN+rVV10", "starting_structure": "a calculated one from the Open Quantum Materials Database"}, "values": {"electron_frohlich_coupling": null, "electron_polaron_binding_meV": null, "electron_polaron_mass_m_e": null, "hole_frohlich_coupling": null, "hole_polaron_binding_meV": null, "hole_polaron_mass_m_e": null, "mean_longitudinal_polar_phonon_meV": null}, "ground_state": {"method": "r²SCAN+rVV10", "program": "dft", "energy_above_hull_meV_per_atom": 39, "magnetic_order": "none"}, "notes_on_the_results": {"notes": ["A vibration at Γ is too near zero to tell whether the crystal would distort. It lies at 18i cm⁻¹, and its kinetic energy is 66% Au and 23% Te.", "ε∞ is 8.52. What follows is for the undistorted crystal, and leaves out any vibration that stays imaginary with the long wave's own field. By the others, 1/ε∞ − 1/ε₀, as a mean over directions, is 0.0578. The longitudinal polar modes that screen most lie between 16 and 23 meV. Of all this, only ε∞ counts as a value.", "Electrons, at the zone-boundary point k = (0, 1, 0): the conductivity mass is 0.65, and α uses ⟨√m⟩² = 0.69. Summed over the polar modes, α is 1.27, and with a mean phonon of 20 meV the length √(ħ/2mω) is 16.6 Å. The polaron is bound by 25.8 meV, and its mass is 0.83. By direction and band, the masses run from about 0.40 to 1.2 or more, so one mass stands for them only roughly. None of these numbers for the electrons counts as a value, since the crystal may distort.", "Holes, at Γ: the conductivity mass is 0.31, and α uses ⟨√m⟩² = 0.38. Summed over the polar modes, α is 0.94, and with a mean phonon of 20 meV the length √(ħ/2mω) is 22.4 Å. The polaron is bound by 19.2 meV, and its mass is 0.39. With the band's anisotropy, the coupling is taken to add to the polaron's mass as α = 1.16 would in a round band. By direction and band, the masses run from about 0.15 to 0.98 or more, so one mass stands for them only roughly. None of these numbers for the holes counts as a value, since the crystal may distort.", "With so narrow a calculated gap, ε∞ and a light band's mass can be far off, and the polarons' values with them."]}, "run_times": {"this_property": ["r²SCAN+rVV10 finite-difference Γ-point phonons with their ground state, 2 runs (12 atoms): 3.2 min (80 k-points) and 4.2 min (288 k-points) on 16 vCPUs.", "r²SCAN DFPT permittivity and Born charges with their ground state (12 atoms, 80 k-points, further k-points of its own for the field's response): 95 s on 16 vCPUs (AMD EPYC).", "r²SCAN+rVV10 single point with band energies, 2 runs (12 atoms, 80 k-points, bands at 56 k-points): 13 to 14 s each on 16 vCPUs (AMD EPYC).", "r²SCAN+rVV10 single point with band energies (12 atoms, 80 k-points, bands at 1 k-point): 24 s on 4 vCPUs (Intel Xeon).", "Together these used 2.5 vCPU-hours."]}}